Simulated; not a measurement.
{"formula": "C10H24CoN2O16S2", "space_group": "P-1", "property": "effective masses", "method": {"name": "r²SCAN+U+rVV10 without spin–orbit coupling or phonons, as the bare bands' conductivity masses, averaged over each edge's carriers at 300 K", "program": "The DFT code and BoltzTraP2 26.3.1"}, "notes": ["A carrier's mass is the harmonic mean over directions.", "The distance to the next band is the least at one k-point, among the states within 0.1 eV of the edge.", "A density-of-states mass is that of one band with both spins which would hold as many carriers.", "The moments are held in their order, which a real crystal may have lost at 300 K. Another order, even of nearly the same energy, can halve or double a heavy mass.", "Values are capped at 50 mₑ. A heavier mass is only rough, and the interpolation's noise can make it far too light.", "These masses can depend strongly on the U, and with the same U two codes differed by a quarter in one of our tests. Real carriers in such a crystal may hop as small polarons, which are left out.", "Coordinates of k are in the reciprocal axes of the conventional cell.", "The remaining notes are on the crystal's structure and ground state.", "In our tests on oxides, the gap in r²SCAN with a U missed measured ones by 0.5 eV on average, and was about as often too wide as too narrow.", "r²SCAN+U+rVV10 can choose the wrong magnetic order, or give one to a crystal that really has none."], "caution": "Some of these results are doubtful; see the notes after them.", "structure": {"cell": {"a": 7.545, "b": 8.234, "c": 8.51, "alpha": 90.92, "beta": 108.77, "gamma": 105.33}, "sites": [["N", "2i", 0.467, 0.3576, 0.7333], ["H", "2i", 0.014, 0.322, 0.4827], ["H", "2i", 0.0013, 0.7158, 0.2389], ["H", "2i", 0.0622, 0.4534, 0.3622], ["H", "2i", 0.0618, 0.8056, 0.7804], ["H", "2i", 0.1599, 0.5559, 0.9076], ["H", "2i", 0.2014, 0.7462, 0.3863], ["H", "2i", 0.1412, 0.0612, 0.463], ["H", "2i", 0.2663, 0.9287, 0.885], ["H", "2i", 0.2963, 0.9866, 0.5733], ["H", "2i", 0.3559, 0.522, 0.5766], ["H", "2i", 0.3627, 0.2504, 0.6588], ["H", "2i", 0.4088, 0.7968, 0.1036], ["Co", "1a", 0, 0, 0], ["C", "2i", 0.2611, 0.3626, 0.0516], ["C", "2i", 0.2648, 0.5322, 0.0192], ["C", "2i", 0.4, 0.6665, 0.1258], ["C", "2i", 0.402, 0.346, 0.206], ["C", "2i", 0.4662, 0.5141, 0.6922], ["O", "2i", 0.0646, 0.3388, 0.3896], ["O", "2i", 0.0687, 0.6728, 0.3425], ["O", "2i", 0.1367, 0.8759, 0.8886], ["O", "2i", 0.142, 0.236, 0.9484], ["O", "2i", 0.2097, 0.0537, 0.5792], ["O", "2i", 0.2211, 0.0411, 0.2411], ["O", "2i", 0.4497, 0.8301, 0.5655], ["O", "2i", 0.503, 0.9211, 0.8553], ["S", "2i", 0.4211, 0.1445, 0.2612]], "relaxed_in": "r²SCAN+U+rVV10 (U = 2.3 eV on Co)", "starting_structure": "a measured one from the Crystallography Open Database"}, "values": {"electron_mass_mₑ": 5.6, "electron_masses_by_direction_mₑ": {"at 17° from a": 4.0, "at 18° from the normal to the ab plane": 5.3, "at 16° from the normal to the ac plane": 11}, "electron_density_of_states_mass_mₑ": 6.0, "effective_density_of_conduction_states_at_300_K_per_cm3": 3.7e+20, "conduction_bottom_at": "Γ", "distance_to_the_next_conduction_band_of_its_spin_eV": 0.01, "distance_to_the_conduction_bottom_of_the_other_spin_eV": 0.0, "hole_mass_mₑ": 8.5, "hole_masses_by_direction_mₑ": {"along [110]": 2.9, "at 7° from [1−10]": "over 50", "at 6° from the normal to the ab plane": "over 50"}, "hole_density_of_states_mass_mₑ": 7.1, "effective_density_of_valence_states_at_300_K_per_cm3": 4.8e+20, "valence_top_at": "zone-boundary point k = (0.5, 0, −0.5)", "distance_to_the_next_valence_band_of_its_spin_eV": 0.15, "distance_to_the_valence_top_of_the_other_spin_eV": 0.13}, "ground_state": {"method": "r²SCAN+U+rVV10", "program": "dft", "energy_above_hull_meV_per_atom": 120, "magnetic_order": "ferromagnetic", "kind_of_order_is_decided_in_this_method": false}, "notes_on_the_results": {"notes": ["Holes, whose edge lies at the zone-boundary point k = (0.5, 0, −0.5): 2.93 mₑ along [110], 110 at 7° from [1−10] and 320 at 6° from the normal to the ab plane, with a harmonic mean of 8.48. Their density-of-states mass, that of one band with both spins which would hold as many carriers as all their valleys do, is 7.10 mₑ. At the edge's own wavevector, the next band of its spin lies 0.25 eV lower. Among the states within 0.1 eV of the edge, that vertical distance falls to about 0.15 eV. The other spin's edge lies about 0.13 eV lower.", "The remaining notes are on the crystal's structure and ground state.", "Its volume ends 7% smaller than in the measured structure from which it began. The calculation leaves out thermal and zero-point expansion.", "The magnetic order is undecided, since the lowest states are too close to rank with confidence. The spins lie 7.5 Å or more apart and hardly couple, so they would be paramagnetic at all but the lowest temperatures."], "on_the_method": {"known_error": "We have no test on magnets or on crystals of molecules or on bands as narrow as its electrons' and holes', whose masses depend strongly on the functional and the U, and whose real carriers often hop as small polarons."}}, "run_times": {"this_property": ["r²SCAN+U+rVV10 single point with band energies, 5 runs (55 atoms, 96 k-points, spin-polarised): from 66 s (bands at 55 k-points) to 2.5 min (bands at 61 k-points) on 16 vCPUs, summing to 8.2 min.", "BoltzTraP2, band interpolation and Boltzmann transport (55 atoms, 11 bands, 382 irreducible k-points): 9 s on 4 vCPUs (AMD EPYC).", "Together these used 2.2 vCPU-hours."]}}